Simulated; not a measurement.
{"material": "amorphous SiO₂/largely crystalline HfO₂ with an oxide layer of 75% Na and 25% In", "family": "dipole layers between amorphous silica and largely crystalline hafnia", "design": {"dopant": "In", "codopant": "Na", "share": 75}, "added_cations_1e14_per_cm2": {"In": 1.81, "Na": 5.44}, "method": "Learned potentials made this structure. NEP89 quenched the two films, and PET-MAD relaxed them, and then, with every mass set to 25 u, melted the middle of the stack at 5000 K, held it at 3200 K for 4.5 ps, cooled it to 1400 K in 9 ps and then to 100 K, and relaxed it. r²SCAN at 500 eV (PAW, Γ point, dipole correction) then relaxed it for up to 12 steps, towards 0.12 eV/Å. Atoms tagged 0 stayed where the potentials put them, and those tagged 2 moved as one body. The undoped stacks' and crystalline oxides' values were calculated beforehand in the DFT code, with the same PAW files. A threshold shift is the vacuum step of a blank, which is the same stack with a layer of HfO₂, less this stack's.", "check_against_measurements": "This method missed its check: for six elements, differences between mean shifts were 0.32 V off, where 0.25 was allowed and predicting no change gives 0.44. That supports a large change's direction, and not its size. The other quantities are unchecked. No measured shift was compared for In. No measured shift was compared for Na.", "limits": "There is no silicon channel, gate metal or fixed charge, and the layer was put at the interface by hand. The potentials have no explicit long-range electrostatics. PET-MAD's energies favour large dipoles more than r²SCAN's do, so it probably exaggerates differences between layers. The slab's free faces can set its gap. The melt's height is fixed by an assumed volume for each oxide, which the added thickness mostly repeats.", "note": "This is one small glass. Its step scatters from glass to glass by 0.6 to 1.2 V, depending on the layer, so only the mean of many is a prediction. A state's shares are as the DFT code divides it among the atoms, and another division would give other shares.", "zero_of_the_shifts": "The blank only adds HfO₂ to HfO₂, which should shift nothing, yet its vacuum step lies 0.26 ± 0.05 V from that of the stack with no layer, for an unknown cause. So the zero of these shifts is unsure by about that much, and those from the blank were mostly more negative than the measured ones.", "threshold_shift_of_all_cells_V": {"mean": -1.382, "standard_error": 0.087, "cells": 126, "mean_from_the_stack_with_no_layer": -1.115}, "r2SCAN": {"vacuum_step_hafnia_less_silica_eV": -1.632, "slab_gap_eV": 3.459, "highest_filled_state_shares": {"Si": 0.05, "O": 0.94, "Hf": 0.0, "Na": 0.01, "In": 0.0}, "lowest_empty_state_shares": {"Si": 0.0, "O": 0.41, "Hf": 0.58, "Na": 0.01, "In": 0.0}, "threshold_shift_V": 0.006, "largest_force_left_eV_per_angstrom": 0.107, "dopants": {"In": {"effective_coordination_number": 4.04, "oxygen_bond_angstrom": 2.034, "share_of_its_oxygens_on_Si": 0.75, "share_of_its_oxygens_on_Hf": 0.38}, "Na": {"effective_coordination_number": 4.08, "oxygen_bond_angstrom": 2.341, "share_of_its_oxygens_on_Si": 0.52, "share_of_its_oxygens_on_Hf": 0.6}}, "Si_O_Si_bridges": 41, "oxygens_on_one_Si": 14, "O_O_bonds": 0}, "structure_from_the_learned_potentials": {"cell_angstrom": [10.5, 10.5, 28.0], "elements": "Si Si O O Si O O Si O Si Si Si O O O O Si Si O O O O Si O O O O O Si O Si O O O O O Si O Si O Si O O O O O O O O O Si O Si Si Si Si O Si O O O O O Si Si O O O O O O Si O O O O O O Hf O O O O O Hf O O Hf O Hf O O Hf O O O Hf Hf O Hf Hf O O Hf O O O O Hf Hf O Hf Hf Hf O O O O Hf O O O O O O O Hf O Hf Hf O O Hf O O O O Hf Hf Hf O Hf O O Na Na O Na O Na O Na In In O O Na O", "tags": "10011110111001011101001010100101101010011100011111101000111000010011101011221221211222222111112112122221121222212121111222111111212221212121112211111111111111", "positions_angstrom": [[8.207, 2.286, 11.223], [10.06, 7.42, 6.114], [2.42, 7.739, 7.252], [3.648, 8.004, 9.529], [8.712, 9.053, 15.606], [0.651, 3.538, 9.229], [6.162, 5.603, 9.911], [6.4, 3.985, 6.66], [5.458, 10.114, 10.258], [2.466, 1.499, 11.823], [5.819, 3.06, 15.686], [7.18, 6.887, 5.807], [9.618, 8.591, 7.166], [1.915, 1.023, 13.225], [2.889, 2.609, 8.176], [0.656, 9.294, 9.616], [0.548, 3.519, 10.84], [7.408, 4.664, 9.44], [6.654, 5.325, 5.718], [0.166, 4.967, 11.483], [2.307, 5.9, 5.456], [6.117, 7.909, 5.077], [4.934, 5.116, 10.87], [0.992, 3.598, 6.65], [4.048, 4.236, 9.845], [8.722, 7.001, 5.248], [9.704, 7.45, 10.973], [6.251, 1.048, 8.224], [8.091, 9.01, 7.53], [5.316, 4.386, 12.222], [3.432, 8.661, 8.102], [2.027, 0.763, 10.428], [8.646, 10.257, 14.544], [0.709, 1.144, 8.098], [7.359, 3.324, 10.338], [4.889, 4.062, 7.23], [9.312, 5.928, 11.354], [2.571, 5.163, 7.931], [4.986, 8.916, 5.702], [1.721, 7.51, 11.325], [1.515, 0.071, 9.065], [0.242, 9.403, 12.36], [0.806, 8.001, 5.21], [0.138, 6.085, 6.875], [6.625, 2.439, 6.079], [5.912, 9.93, 12.853], [7.736, 0.87, 10.59], [8.568, 5.872, 12.797], [4.107, 1.214, 11.882], [8.712, 5.438, 9.926], [3.282, 7.744, 11.052], [2.778, 10.134, 8.095], [0.405, 8.54, 11.077], [1.266, 2.675, 7.985], [3.678, 4.028, 8.296], [6.469, 0.862, 6.599], [4.125, 6.437, 11.485], [4.804, 10.254, 11.735], [7.952, 2.261, 12.799], [7.447, 4.266, 7.859], [7.717, 10.283, 6.543], [4.834, 8.659, 7.308], [3.55, 8.438, 5.015], [6.776, 0.164, 9.504], [1.484, 5.181, 6.705], [7.299, 7.582, 7.293], [1.928, 3.04, 11.554], [7.72, 9.441, 9.023], [8.098, 7.686, 14.987], [5.354, 0.035, 5.674], [3.704, 9.048, 11.933], [2.321, 7.546, 5.637], [10.403, 8.3, 18.779], [7.889, 9.613, 16.998], [3.659, 4.403, 22.934], [6.104, 7.897, 22.981], [7.61, 0.752, 19.309], [6.424, 6.145, 21.169], [7.541, 0.897, 21.449], [5.149, 4.769, 19.095], [3.703, 6.142, 20.973], [10.232, 5.237, 15.421], [2.762, 8.039, 19.071], [8.958, 9.645, 20.972], [7.541, 4.396, 21.455], [8.912, 7.897, 22.93], [3.658, 0.898, 22.924], [2.292, 7.894, 21.451], [6.099, 0.892, 22.974], [1.654, 4.852, 16.084], [5.337, 2.775, 17.254], [2.021, 10.22, 17.467], [8.899, 9.495, 18.861], [7.618, 7.87, 19.356], [8.906, 0.899, 22.926], [5.023, 0.966, 18.951], [1.222, 8.284, 17.268], [10.206, 6.145, 22.558], [10.027, 0.729, 18.467], [2.292, 4.396, 21.455], [4.957, 9.643, 22.553], [6.423, 2.647, 21.167], [1.178, 9.646, 21.171], [6.825, 6.087, 18.682], [1.884, 2.858, 16.475], [6.103, 4.392, 22.985], [1.421, 6.233, 17.632], [8.951, 2.65, 20.973], [4.955, 6.144, 22.561], [2.289, 0.897, 21.454], [3.702, 2.653, 20.975], [8.32, 5.637, 15.129], [7.544, 7.895, 21.455], [4.316, 2.978, 19.018], [1.173, 6.144, 21.164], [2.338, 5.269, 14.316], [2.652, 4.196, 19.225], [7.004, 4.07, 15.253], [8.736, 2.572, 18.78], [8.91, 4.403, 22.931], [3.705, 9.643, 20.969], [1.172, 2.646, 21.164], [2.564, 1.242, 19.33], [5.159, 7.119, 18.112], [10.497, 3.322, 18.376], [6.021, 1.4, 15.409], [1.167, 1.735, 17.978], [4.902, 9.601, 17.13], [10.205, 9.644, 22.56], [3.432, 6.044, 18.68], [0.854, 7.893, 22.981], [0.848, 0.897, 22.982], [4.954, 2.645, 22.56], [7.841, 2.108, 17.135], [0.853, 4.393, 22.981], [7.779, 4.337, 19.346], [3.662, 7.896, 22.923], [3.626, 9.95, 18.694], [10.203, 2.646, 22.558], [4.508, 7.578, 16.19], [5.299, 6.866, 14.56], [6.416, 0.741, 17.45], [6.428, 9.644, 21.161], [8.952, 6.147, 20.972], [0.718, 6.26, 13.305], [1.958, 9.334, 13.791], [10.259, 8.774, 16.025], [3.098, 1.758, 14.899], [2.695, 8.143, 15.791], [6.901, 7.77, 12.99], [7.818, 5.968, 17.049], [10.189, 0.848, 13.161], [7.074, 0.778, 13.788], [4.333, 5.163, 13.837], [9.831, 2.461, 11.14], [3.648, 5.692, 16.691], [10.174, 5.778, 19.035], [4.492, 3.425, 14.885]]}, "structure_after_r2SCAN": {"cell_angstrom": [10.5, 10.5, 28.0], "elements": "Si Si O O Si O O Si O Si Si Si O O O O Si Si O O O O Si O O O O O Si O Si O O O O O Si O Si O Si O O O O O O O O O Si O Si Si Si Si O Si O O O O O Si Si O O O O O O Si O O O O O O Hf O O O O O Hf O O Hf O Hf O O Hf O O O Hf Hf O Hf Hf O O Hf O O O O Hf Hf O Hf Hf Hf O O O O Hf O O O O O O O Hf O Hf Hf O O Hf O O O O Hf Hf Hf O Hf O O Na Na O Na O Na O Na In In O O Na O", "tags": "10011110111001011101001010100101101010011100011111101000111000010011101011221221211222222111112112122221121222212121111222111111212221212121112211111111111111", "positions_angstrom": [[8.217, 2.366, 11.178], [10.06, 7.42, 6.114], [2.42, 7.739, 7.252], [3.64, 8.03, 9.538], [9.03, 9.28, 15.489], [0.655, 3.571, 9.194], [6.136, 5.671, 9.807], [6.4, 3.985, 6.66], [5.51, 10.097, 10.276], [2.515, 1.526, 11.788], [6.076, 3.278, 15.568], [7.18, 6.887, 5.807], [9.618, 8.591, 7.166], [2.003, 1.084, 13.214], [2.889, 2.609, 8.176], [0.668, 9.308, 9.574], [0.573, 3.546, 10.798], [7.399, 4.728, 9.413], [6.654, 5.325, 5.718], [0.215, 5.012, 11.406], [2.307, 5.9, 5.456], [6.117, 7.909, 5.077], [4.955, 5.169, 10.819], [0.992, 3.598, 6.65], [4.06, 4.243, 9.841], [8.722, 7.001, 5.248], [9.745, 7.507, 10.924], [6.251, 1.048, 8.224], [8.091, 9.01, 7.53], [5.452, 4.481, 12.149], [3.432, 8.661, 8.102], [2.054, 0.763, 10.417], [8.834, 10.459, 14.415], [0.709, 1.144, 8.098], [7.358, 3.38, 10.29], [4.889, 4.062, 7.23], [9.376, 5.988, 11.306], [2.571, 5.163, 7.931], [4.986, 8.916, 5.702], [1.736, 7.617, 11.377], [1.528, 0.083, 9.054], [0.196, 9.549, 12.282], [0.806, 8.001, 5.21], [0.138, 6.085, 6.875], [6.625, 2.439, 6.079], [5.951, 10.007, 12.889], [7.735, 0.928, 10.593], [8.712, 5.972, 12.788], [4.157, 1.255, 11.827], [8.694, 5.506, 9.92], [3.3, 7.794, 11.07], [2.778, 10.134, 8.095], [0.413, 8.622, 11.054], [1.266, 2.675, 7.985], [3.678, 4.028, 8.296], [6.469, 0.862, 6.599], [4.11, 6.456, 11.461], [4.854, 10.288, 11.746], [7.983, 2.421, 12.75], [7.447, 4.266, 7.859], [7.717, 10.283, 6.543], [4.834, 8.659, 7.308], [3.55, 8.438, 5.015], [6.799, 0.184, 9.505], [1.484, 5.181, 6.705], [7.299, 7.582, 7.293], [1.945, 3.054, 11.504], [7.758, 9.47, 9.025], [8.432, 7.89, 14.912], [5.354, 0.035, 5.674], [3.763, 9.082, 11.949], [2.321, 7.546, 5.637], [10.742, 8.593, 18.627], [8.248, 9.855, 16.887], [4.023, 4.694, 22.806], [6.468, 8.189, 22.854], [7.948, 1.036, 19.187], [6.788, 6.437, 21.042], [7.905, 1.189, 21.322], [5.485, 5.042, 18.983], [4.067, 6.434, 20.846], [10.504, 5.422, 15.314], [3.105, 8.326, 18.93], [9.322, 9.936, 20.845], [7.906, 4.688, 21.328], [9.276, 8.189, 22.802], [4.022, 1.19, 22.797], [2.657, 8.186, 21.323], [6.464, 1.184, 22.847], [1.934, 5.07, 15.992], [5.646, 3.038, 17.148], [2.361, 10.504, 17.33], [9.242, 9.78, 18.745], [7.96, 8.161, 19.236], [9.27, 1.191, 22.798], [5.361, 1.234, 18.845], [1.558, 8.568, 17.123], [10.57, 6.437, 22.431], [10.361, 1.022, 18.362], [2.657, 4.688, 21.328], [5.322, 9.935, 22.425], [6.787, 2.939, 21.039], [1.542, 9.938, 21.044], [7.145, 6.368, 18.586], [2.244, 3.088, 16.342], [6.467, 4.684, 22.857], [1.749, 6.521, 17.486], [9.316, 2.942, 20.845], [5.319, 6.435, 22.433], [2.654, 1.189, 21.326], [4.066, 2.945, 20.847], [8.595, 5.838, 15.049], [7.908, 8.187, 21.327], [4.651, 3.257, 18.898], [1.538, 6.436, 21.036], [2.606, 5.498, 14.241], [2.986, 4.478, 19.088], [7.229, 4.328, 15.155], [9.084, 2.859, 18.64], [9.274, 4.694, 22.803], [4.07, 9.934, 20.841], [1.537, 2.937, 21.036], [2.906, 1.532, 19.203], [5.494, 7.378, 17.966], [10.834, 3.617, 18.184], [6.292, 1.618, 15.339], [1.508, 2.002, 17.846], [5.238, 9.861, 17.014], [10.569, 9.936, 22.432], [3.763, 6.323, 18.538], [1.218, 8.185, 22.853], [1.213, 1.189, 22.855], [5.319, 2.937, 22.432], [8.162, 2.387, 17.016], [1.217, 4.685, 22.854], [8.131, 4.619, 19.229], [4.026, 8.188, 22.796], [3.965, 10.23, 18.559], [10.568, 2.938, 22.43], [4.841, 7.835, 16.042], [5.624, 7.083, 14.426], [6.75, 1.0, 17.353], [6.793, 9.936, 21.034], [9.316, 6.439, 20.845], [0.895, 6.268, 13.193], [1.87, 9.42, 13.806], [10.618, 9.065, 15.829], [3.376, 1.863, 14.778], [3.03, 8.405, 15.669], [7.219, 7.96, 12.93], [8.156, 6.213, 16.974], [10.279, 1.051, 13.076], [7.19, 0.867, 13.688], [4.616, 5.368, 13.798], [9.845, 2.505, 11.083], [3.975, 5.955, 16.555], [10.442, 6.082, 18.823], [4.732, 3.589, 14.779]]}, "run_times": ["melt and quench of 2 cells with the learned potential PET-MAD, 64 runs (158 atoms): 2,750 to 7,012 s each on 4 vCPUs (AMD EPYC, Intel Xeon).", "r²SCAN relaxation, 126 runs (158 atoms): 117 to 786 s each on 16 vCPUs (AMD EPYC, Intel Xeon).", "HSE06 single point, 4 runs (158 atoms): 365 to 646 s each on 16 vCPUs (AMD EPYC)."]}